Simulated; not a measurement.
{"formula": "Ca2Mn2C3", "space_group": "C2/m", "property": "relaxed structure and formation energy", "method": {"name": "r²SCAN", "program": "dft", "known_error": "On magnetic metals in our tests, it missed measured formation enthalpies by 0.08 eV per atom and volumes by 2% on average. Its competing phases and elements may have used any of our builds. Put on one zero, their energies agreed within 0.13 meV per atom in nine of ten, but about one magnetic run in fifty ended in another state."}, "notes": ["A learned potential took the relaxation's first steps, and DFT finished it. No distortion of lower symmetry was looked for, except any that an order of spins or orbitals brings, so the crystal may be unstable against one.", "The hull is built from a list of measured and predicted phases of these elements, in the same method. Most of those were relaxed by a learned potential and then loosely by DFT, which in a few left the potential's cell as it was.", "In our tests the cohesive energies of 22 transition metals missed by 0.4 eV per atom on average, and a compound carries its elements' errors in proportion.", "The states at the Fermi level are averaged over about 0.1 eV.", "A label such as C1 counts that element's sites, in the structure's order.", "Our list of phases has no other structure of this formula, so none was compared.", "r²SCAN can give a metal moments that are too large, or that the real one lacks, and can choose the wrong order."], "values": {"formation_energy_eV_per_atom": -0.091, "energy_above_hull_meV_per_atom": 109, "cohesive_energy_eV_per_atom": 4.87, "band_gap_eV": 0.0, "states_at_fermi_level_per_eV_per_atom": 0.34, "unenhanced_sommerfeld_coefficient_mJ_per_K2_per_mol_of_atoms": 0.8, "density_g_per_cm3": 4.07, "volume_Å3_per_atom": 13.18, "magnetic_order": "antiferromagnetic", "kind_of_order_is_decided_in_this_method": true, "net_moment_μB_per_formula_unit": 0.0, "dimensions_of_bonding": 3, "is_polar": false, "nearest_neighbours_Å": {"Mn–C": 1.79, "Ca–C": 2.51}, "neighbours": {"Ca": "7 C at 2.51 to 3.04 Å [1 more C at 3.41 Å]", "Mn": "4 C (1 at 1.79, 2 at 1.94 and 1 at 1.96 Å) and 2 Mn at 2.51 Å [MnC₄ tetrahedron, angles 100 to 126°]", "C1": "2 Mn at 1.79 Å (180° apart) and 4 Ca at 2.51 Å", "C2": "3 Mn (2 at 1.94 and 1 at 1.96 Å) and 5 Ca (1 at 2.74, 2 at 2.89 and 2 at 3.04 Å)"}, "shortest_distances_of_other_pairs_Å": {"Ca–Mn": 3.06, "Ca–Ca": 3.13}, "lowest_mixture_of_other_formulas": [{"formula": "Ca2C3", "space_group": "C2/m", "share_of_atoms": 0.714, "formation_energy_eV_per_atom": -0.28, "structure_is_from": "our own calculations"}, {"formula": "Mn", "share_of_atoms": 0.286}], "energy_above_that_mixture_meV_per_atom": 109}, "structure": {"cell": {"a": 10.203, "b": 3.454, "c": 6.326, "beta": 124.11}, "sites": [["Ca", "4i", 0.4287, 0, 0.6643], ["Mn", "4i", 0.1991, 0, 0.0815], ["C", "2a", 0, 0, 0], ["C", "4i", 0.2057, 0, 0.7774]], "relaxed_in": "r²SCAN", "before_relaxation": {"source": "a calculated one from the Alexandria database", "space_group": "C2/m", "cell": {"a": 10.176, "b": 3.453, "c": 6.39, "beta": 124.27}, "sites": [["Ca", "4i", 0.4312, 0, 0.671], ["Mn", "4i", 0.2004, 0, 0.0809], ["C", "2a", 0, 0, 0], ["C", "4i", 0.2071, 0, 0.7826]]}}, "notes_on_the_results": {"notes": ["Through its 7 C, Ca shares faces with 3 Ca, edges with 5 Ca and 6 Mn, and corners with 6 Ca and 7 Mn. Through its 4 C, Mn shares edges with 6 Ca and 2 Mn, and corners with 7 Ca and 3 Mn (Mn–C–Mn 126 to 180°).", "The formation energy is relative to fcc Ca, antiferromagnetic δ-Mn (lower in r²SCAN than its usual form) and graphite.", "The relaxed crystal is itself among the listed phases, one from Alexandria."]}, "run_times": {"relaxation_and_ground_state": ["The learned potential PET-OMat, first guess at the structure, which DFT may not use (7 atoms): 13 s on 4 vCPUs (Intel Xeon).", "r²SCAN single point, 23 runs: from 6 s (7 atoms, 540 k-points, light settings) to 96 s (28 atoms, 140 k-points, spin-polarised, light settings) on 4 vCPUs, summing to 13 min.", "r²SCAN single point, 5 runs (spin-polarised): from 6 s (14 atoms, 288 k-points, light settings) to 25 s (7 atoms, 450 k-points, light settings) on 16 vCPUs, summing to 72 s.", "r²SCAN single point, 2 runs (14 atoms, spin-polarised, light settings): 3 s (240 k-points) and 3 s (288 k-points) on one H100 GPU.", "r²SCAN relaxation, 2 runs (7 atoms, 432 k-points, spin-polarised): 4 s (6 steps) and 4 s (7 steps) on one H100 GPU.", "r²SCAN relaxation (14 atoms, 225 k-points, spin-polarised, 7 steps): 16 s on 16 vCPUs (AMD EPYC).", "r²SCAN relaxation, 2 runs (spin-polarised): 40 s (14 atoms, 225 k-points, 8 steps) and 61 s (7 atoms, 432 k-points, 10 steps) on 4 vCPUs.", "r²SCAN single point (7 atoms, 540 k-points, spin-polarised, light settings): 71 s on 4 vCPUs (Intel Xeon Platinum 8124M).", "r²SCAN single point with band energies (14 atoms, 540 k-points, bands at 327 k-points, spin-polarised): 22 s on 16 vCPUs (AMD EPYC 9R05).", "Together these used 96 vCPU-minutes and 15 s of an H100."]}}